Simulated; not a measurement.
{"material": "amorphous SiO₂/largely crystalline HfO₂ with an oxide layer of 50% La and 50% Ta", "family": "dipole layers between amorphous silica and largely crystalline hafnia", "design": {"dopant": "La", "codopant": "Ta", "share": 50}, "added_cations_1e14_per_cm2": {"La": 3.63, "Ta": 3.63}, "method": "Learned potentials made this structure. NEP89 quenched the two films, and PET-MAD relaxed them, and then, with every mass set to 25 u, melted the middle of the stack at 5000 K, held it at 3200 K for 4.5 ps, cooled it to 1400 K in 9 ps and then to 100 K, and relaxed it. r²SCAN at 500 eV (PAW, Γ point, dipole correction) then relaxed it for up to 12 steps, towards 0.12 eV/Å. Atoms tagged 0 stayed where the potentials put them, and those tagged 2 moved as one body. The undoped stacks' and crystalline oxides' values were calculated beforehand in the DFT code, with the same PAW files. A threshold shift is the vacuum step of a blank, which is the same stack with a layer of HfO₂, less this stack's.", "check_against_measurements": "This method missed its check: for six elements, differences between mean shifts were 0.32 V off, where 0.25 was allowed and predicting no change gives 0.44. That supports a large change's direction, and not its size. The other quantities are unchecked.", "limits": "There is no silicon channel, gate metal or fixed charge, and the layer was put at the interface by hand. The potentials have no explicit long-range electrostatics. PET-MAD's energies favour large dipoles more than r²SCAN's do, so it probably exaggerates differences between layers. The slab's free faces can set its gap. The melt's height is fixed by an assumed volume for each oxide, which the added thickness mostly repeats.", "note": "This is one small glass. Its step scatters from glass to glass by 0.6 to 1.2 V, depending on the layer, so only the mean of many is a prediction. A state's shares are as the DFT code divides it among the atoms, and another division would give other shares.", "zero_of_the_shifts": "The blank only adds HfO₂ to HfO₂, which should shift nothing, yet its vacuum step lies 0.26 ± 0.05 V from that of the stack with no layer, for an unknown cause. So the zero of these shifts is unsure by about that much, and those from the blank were mostly more negative than the measured ones.", "threshold_shift_of_all_cells_V": {"mean": -0.384, "standard_error": 0.066, "cells": 128, "mean_from_the_stack_with_no_layer": -0.119}, "r2SCAN": {"vacuum_step_hafnia_less_silica_eV": -1.756, "slab_gap_eV": 4.133, "highest_filled_state_shares": {"O": 0.95, "Si": 0.03, "Hf": 0.0, "La": 0.02, "Ta": 0.0}, "lowest_empty_state_shares": {"O": 0.37, "Si": 0.0, "Hf": 0.49, "La": 0.07, "Ta": 0.07}, "threshold_shift_V": -0.069, "largest_force_left_eV_per_angstrom": 0.42, "dopants": {"La": {"effective_coordination_number": 4.95, "oxygen_bond_angstrom": 2.429, "share_of_its_oxygens_on_Si": 0.56, "share_of_its_oxygens_on_Hf": 0.22}, "Ta": {"effective_coordination_number": 4.4, "oxygen_bond_angstrom": 1.902, "share_of_its_oxygens_on_Si": 0.18, "share_of_its_oxygens_on_Hf": 0.53}}, "Si_O_Si_bridges": 42, "oxygens_on_one_Si": 12, "O_O_bonds": 0}, "structure_from_the_learned_potentials": {"cell_angstrom": [10.5, 10.5, 30.0], "elements": "O Si O O O O O O Si Si O O O Si O O O Si O O Si O O O Si Si O Si Si Si Si O O O O O O Si Si O Si O Si O O O O O Si Si O O O Si O O O Si O O Si O Si O O Si Si O O O O O Hf O O O Hf O O O O O O O O O Hf O Hf O O O O O O O Hf O O O O O Hf O Hf O O O Hf O Hf Hf Hf O O O Hf O Hf Hf O O O Hf Hf O Hf O Hf O O Hf O O O Hf O Hf Hf Hf O Hf O O O La O Ta Ta O O O O O O La O O O O O Ta O O La O Ta La", "tags": "110000110001111101010001101100011000100010010101110001001001010101101000212111222211222212122122111221111212222212121111211221222122111112122111111111111111111111111111", "positions_angstrom": [[0.303, 2.114, 10.693], [0.779, 1.126, 9.534], [7.84, 9.416, 5.906], [8.157, 5.403, 7.695], [1.144, 0.239, 6.153], [3.814, 4.537, 5.893], [6.628, 9.124, 10.733], [6.639, 1.005, 10.002], [5.002, 1.686, 6.428], [2.759, 5.348, 6.856], [5.724, 2.92, 5.682], [3.198, 3.566, 12.486], [4.32, 10.114, 9.89], [3.187, 10.277, 11.046], [9.711, 4.045, 12.523], [5.762, 7.405, 12.389], [7.448, 3.324, 9.204], [10.255, 5.124, 11.475], [1.737, 1.59, 8.275], [10.104, 1.485, 16.356], [8.158, 5.497, 6.068], [0.932, 2.723, 5.955], [3.029, 6.828, 6.274], [9.338, 4.946, 10.079], [9.759, 8.23, 11.991], [9.995, 9.21, 8.958], [9.766, 8.629, 10.416], [2.599, 5.078, 12.277], [6.322, 9.556, 6.472], [4.019, 7.942, 6.89], [8.679, 4.283, 8.746], [5.698, 5.858, 10.036], [10.1, 6.655, 12.042], [1.177, 5.092, 6.755], [6.14, 9.698, 8.09], [0.122, 8.522, 5.91], [7.328, 7.776, 18.979], [4.744, 5.787, 8.752], [5.435, 4.437, 6.137], [9.903, 0.354, 9.008], [5.458, 5.984, 11.66], [5.652, 0.36, 5.812], [0.051, 3.935, 6.532], [3.449, 1.21, 11.795], [9.838, 3.474, 7.927], [5.059, 2.974, 10.482], [8.956, 8.503, 7.946], [1.696, 0.033, 10.401], [8.662, 1.578, 15.515], [6.093, 2.393, 9.353], [4.578, 7.365, 8.326], [5.369, 8.294, 6.058], [9.338, 4.465, 5.579], [6.715, 8.689, 12.296], [8.583, 6.984, 5.668], [2.973, 9.179, 6.799], [5.571, 2.342, 13.017], [1.333, 9.26, 6.756], [5.412, 1.902, 7.973], [6.394, 4.916, 12.366], [9.041, 8.372, 6.324], [3.103, 9.144, 12.147], [1.845, 1.586, 6.655], [8.267, 8.419, 12.598], [5.596, 4.886, 7.699], [4.373, 2.539, 11.995], [5.922, 10.065, 9.65], [3.397, 1.702, 6.245], [0.261, 9.194, 12.823], [3.217, 5.222, 8.438], [0.969, 8.95, 8.313], [6.674, 5.241, 5.438], [6.5, 7.759, 24.136], [7.762, 0.207, 15.798], [10.456, 6.02, 24.509], [1.671, 4.28, 18.878], [7.704, 9.813, 18.408], [4.067, 2.56, 20.842], [2.398, 9.516, 24.556], [5.203, 9.508, 24.505], [2.716, 4.261, 22.732], [10.497, 4.272, 22.546], [7.754, 2.784, 16.143], [9.36, 4.194, 19.004], [2.398, 6.01, 24.55], [7.972, 0.762, 22.745], [6.498, 0.759, 24.132], [7.644, 9.512, 24.562], [0.286, 4.238, 20.449], [0.003, 0.763, 22.549], [6.237, 9.106, 17.065], [10.448, 2.523, 24.5], [2.722, 0.761, 22.741], [1.385, 5.999, 20.684], [5.253, 7.753, 22.547], [7.975, 7.766, 22.751], [2.83, 9.58, 19.236], [4.209, 4.1, 18.758], [9.099, 0.816, 19.004], [5.246, 4.258, 22.539], [2.392, 2.515, 24.551], [6.624, 1.206, 18.541], [5.437, 0.87, 20.373], [9.439, 9.259, 17.415], [2.727, 2.496, 19.153], [0.005, 7.777, 22.556], [1.428, 9.511, 20.638], [7.969, 4.267, 22.739], [3.836, 6.01, 23.022], [7.639, 2.512, 24.551], [9.087, 6.016, 23.035], [1.248, 4.264, 24.129], [2.84, 5.887, 19.112], [5.252, 0.755, 22.544], [6.657, 9.736, 20.267], [5.201, 6.004, 24.501], [5.73, 7.895, 20.428], [9.444, 9.392, 20.845], [0.248, 7.714, 20.493], [8.153, 5.925, 19.238], [5.197, 2.511, 24.498], [3.346, 6.425, 17.147], [4.472, 8.005, 18.807], [1.254, 7.766, 24.139], [1.249, 0.765, 24.134], [6.62, 6.0, 20.612], [3.838, 9.512, 23.028], [7.644, 6.009, 24.56], [9.082, 2.516, 23.026], [6.631, 2.559, 20.732], [10.454, 9.524, 24.52], [3.833, 2.512, 23.021], [1.422, 0.766, 18.794], [4.561, 8.498, 15.344], [3.982, 0.769, 18.953], [8.082, 2.559, 19.308], [9.306, 6.062, 20.911], [6.494, 4.26, 24.127], [0.065, 0.664, 20.426], [9.091, 9.516, 23.04], [2.723, 7.764, 22.744], [5.454, 4.277, 20.402], [9.339, 2.486, 20.932], [1.318, 2.464, 20.625], [2.559, 2.271, 17.022], [5.675, 3.306, 16.754], [1.748, 0.549, 14.813], [0.387, 8.129, 17.314], [1.395, 0.901, 16.568], [4.16, 9.491, 20.869], [6.232, 9.757, 13.451], [4.098, 5.976, 20.733], [1.36, 4.97, 11.215], [3.84, 5.892, 11.629], [1.758, 7.735, 18.877], [0.621, 1.184, 12.755], [5.108, 1.076, 15.724], [6.015, 5.995, 16.636], [6.859, 4.232, 18.75], [2.197, 5.88, 13.6], [9.916, 6.99, 18.63], [5.971, 10.066, 15.333], [1.87, 9.514, 17.116], [0.492, 7.448, 15.685], [7.639, 3.098, 12.301], [9.022, 1.669, 13.939], [4.922, 7.412, 16.895], [2.214, 8.074, 13.94]]}, "structure_after_r2SCAN": {"cell_angstrom": [10.5, 10.5, 30.0], "elements": "O Si O O O O O O Si Si O O O Si O O O Si O O Si O O O Si Si O Si Si Si Si O O O O O O Si Si O Si O Si O O O O O Si Si O O O Si O O O Si O O Si O Si O O Si Si O O O O O Hf O O O Hf O O O O O O O O O Hf O Hf O O O O O O O Hf O O O O O Hf O Hf O O O Hf O Hf Hf Hf O O O Hf O Hf Hf O O O Hf Hf O Hf O Hf O O Hf O O O Hf O Hf Hf Hf O Hf O O O La O Ta Ta O O O O O O La O O O O O Ta O O La O Ta La", "tags": "110000110001111101010001101100011000100010010101110001001001010101101000212111222211222212122122111221111212222212121111211221222122111112122111111111111111111111111111", "positions_angstrom": [[0.127, 2.15, 10.649], [0.743, 1.189, 9.525], [7.84, 9.416, 5.906], [8.157, 5.403, 7.695], [1.144, 0.239, 6.153], [3.814, 4.537, 5.893], [6.588, 8.96, 10.577], [6.688, 0.93, 9.974], [5.002, 1.686, 6.428], [2.759, 5.348, 6.856], [5.724, 2.92, 5.682], [3.091, 3.243, 12.405], [4.289, 10.122, 9.778], [3.205, 10.202, 10.989], [9.65, 4.097, 12.56], [5.536, 7.273, 12.243], [7.448, 3.324, 9.204], [10.278, 5.079, 11.462], [1.737, 1.59, 8.275], [10.101, 0.929, 15.568], [8.158, 5.497, 6.068], [0.932, 2.723, 5.955], [3.029, 6.828, 6.274], [9.293, 4.917, 10.113], [9.638, 8.131, 11.928], [9.995, 9.21, 8.958], [9.693, 8.61, 10.388], [2.624, 4.803, 12.157], [6.322, 9.556, 6.472], [4.019, 7.942, 6.89], [8.679, 4.283, 8.746], [5.792, 5.818, 9.968], [10.298, 6.65, 11.945], [1.177, 5.092, 6.755], [6.14, 9.698, 8.09], [0.122, 8.522, 5.91], [7.124, 7.048, 18.374], [4.744, 5.787, 8.752], [5.435, 4.437, 6.137], [9.903, 0.354, 9.008], [5.436, 5.814, 11.557], [5.652, 0.36, 5.812], [0.051, 3.935, 6.532], [3.8, 0.899, 11.921], [9.838, 3.474, 7.927], [5.185, 2.84, 10.612], [8.956, 8.503, 7.946], [1.724, 0.233, 10.48], [8.513, 1.111, 15.123], [6.123, 2.327, 9.352], [4.578, 7.365, 8.326], [5.369, 8.294, 6.058], [9.338, 4.465, 5.579], [6.594, 8.464, 12.105], [8.583, 6.984, 5.668], [2.973, 9.179, 6.799], [5.519, 2.484, 13.272], [1.333, 9.26, 6.756], [5.412, 1.902, 7.973], [6.43, 4.877, 12.351], [9.041, 8.372, 6.324], [2.988, 8.872, 11.798], [1.845, 1.586, 6.655], [8.105, 8.017, 12.438], [5.596, 4.886, 7.699], [4.436, 2.366, 12.086], [5.895, 10.023, 9.619], [3.397, 1.702, 6.245], [-0.003, 9.176, 12.797], [3.217, 5.222, 8.438], [0.969, 8.95, 8.313], [6.674, 5.241, 5.438], [6.272, 7.072, 23.404], [7.696, -0.284, 15.262], [10.228, 5.333, 23.778], [1.483, 3.602, 18.181], [7.702, 9.069, 18.048], [3.892, 1.883, 20.137], [2.17, 8.83, 23.825], [4.975, 8.821, 23.774], [2.489, 3.574, 22.001], [10.269, 3.585, 21.815], [7.743, 2.163, 16.085], [9.187, 3.542, 18.274], [2.171, 5.324, 23.819], [7.745, 0.075, 22.014], [6.271, 0.073, 23.401], [7.417, 8.826, 23.831], [0.078, 3.551, 19.72], [-0.224, 0.076, 21.818], [6.244, 8.469, 16.537], [10.221, 1.837, 23.769], [2.494, 0.074, 22.01], [1.204, 5.321, 19.962], [5.026, 7.066, 21.816], [7.747, 7.079, 22.02], [2.662, 8.879, 18.577], [4.014, 3.453, 18.047], [9.058, 0.23, 18.205], [5.018, 3.571, 21.808], [2.165, 1.829, 23.82], [6.556, 0.292, 18.021], [5.291, 0.16, 19.671], [9.269, 8.604, 16.756], [2.6, 1.841, 18.474], [-0.223, 7.09, 21.825], [1.189, 8.82, 19.933], [7.741, 3.58, 22.008], [3.609, 5.324, 22.291], [7.412, 1.826, 23.82], [8.859, 5.329, 22.304], [1.021, 3.578, 23.398], [2.666, 5.196, 18.379], [5.024, 0.068, 21.813], [6.439, 8.971, 19.799], [4.974, 5.317, 23.77], [5.528, 7.157, 19.769], [9.159, 8.721, 19.938], [0.074, 7.006, 19.759], [7.947, 5.227, 18.554], [4.97, 1.824, 23.767], [3.33, 5.783, 16.484], [4.321, 7.411, 18.124], [1.027, 7.079, 23.408], [1.022, 0.078, 23.403], [6.453, 5.276, 19.993], [3.61, 8.825, 22.297], [7.417, 5.322, 23.829], [8.854, 1.83, 22.295], [6.44, 1.901, 19.927], [10.227, 8.837, 23.789], [3.605, 1.825, 22.29], [1.308, 0.059, 18.084], [4.421, 8.12, 14.888], [3.819, 0.061, 18.277], [7.881, 1.897, 18.422], [9.131, 5.37, 20.205], [6.267, 3.574, 23.396], [-0.099, 0.039, 19.684], [8.863, 8.83, 22.309], [2.495, 7.077, 22.013], [5.286, 3.59, 19.676], [9.129, 1.818, 20.174], [1.139, 1.777, 19.904], [2.419, 1.685, 16.397], [5.477, 3.072, 15.781], [1.911, 0.056, 14.242], [0.177, 7.453, 16.621], [1.324, 0.272, 15.968], [3.907, 8.78, 20.189], [6.094, 9.608, 13.136], [3.916, 5.338, 19.994], [1.338, 4.764, 11.16], [3.87, 5.457, 11.364], [1.591, 7.057, 18.151], [0.425, 1.103, 12.676], [5.018, 0.686, 15.502], [5.977, 5.472, 15.883], [6.636, 3.643, 18.033], [2.408, 5.654, 13.474], [9.722, 6.3, 17.93], [5.858, 9.679, 15.03], [1.686, 8.813, 16.317], [0.206, 6.789, 14.99], [7.682, 3.114, 12.064], [8.668, 1.542, 13.571], [4.864, 6.867, 16.261], [2.07, 7.899, 13.618]]}, "run_times": ["melt and quench of 2 cells with the learned potential PET-MAD, 64 runs (168 atoms): 2,310 to 6,753 s each on 4 vCPUs (AMD EPYC, Intel Xeon).", "r²SCAN relaxation, 128 runs (168 atoms): 128 to 709 s each on 16 vCPUs (AMD EPYC, Intel Xeon).", "HSE06 single point, 4 runs (168 atoms): 451 to 754 s each on 16 vCPUs (AMD EPYC)."]}